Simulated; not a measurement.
{"formula": "SrCaTc2O8", "space_group": "I-4", "property": "relaxed structure and formation energy", "method": {"name": "r²SCAN", "program": "dft", "known_error": "On oxides and halides in our tests, it missed measured formation enthalpies by 0.07 eV per atom and volumes by 1% on average. Its competing phases and elements may have used any of our builds. Put on one zero, their energies agreed within 0.13 meV per atom in nine of ten, but about one magnetic run in fifty ended in another state."}, "notes": ["A learned potential took the relaxation's first steps, and DFT finished it. No distortion of lower symmetry was looked for, except any that an order of spins or orbitals brings, so the crystal may be unstable against one.", "The hull is built from a list of measured and predicted phases of these elements, in the same method. Most of those were relaxed by a learned potential and then loosely by DFT, which in a few left the potential's cell as it was.", "In our tests the cohesive energies of 22 transition metals missed by 0.4 eV per atom on average, and a compound carries its elements' errors in proportion.", "The density takes Tc's mass number as 98.", "A label such as Tc1 counts that element's sites, in the structure's order.", "The formation energy is relative to fcc Sr (ferromagnetic in r²SCAN, unlike the real metal; the moments lower that metal by about 8 meV per Sr atom), fcc Ca, hcp Tc and O₂ molecules.", "Our list of phases has no other structure of this formula, so none was compared.", "Technetium has no stable isotope, so this crystal is radioactive.", "r²SCAN can choose the wrong magnetic order, or give one to a crystal that really has none."], "caution": "Some of these results are doubtful; see the notes after them.", "values": {"formation_energy_eV_per_atom": -2.255, "energy_above_hull_meV_per_atom": 8, "cohesive_energy_eV_per_atom": 5.52, "band_gap_eV": 0.24, "gap_is_direct": false, "least_direct_gap_eV": 0.49, "density_g_per_cm3": 4.53, "volume_Å3_per_atom": 13.8, "magnetic_order": "ferrimagnetic", "kind_of_order_is_decided_in_this_method": true, "net_moment_μB_per_formula_unit": 0.0, "dimensions_of_bonding": 3, "is_polar": false, "nearest_neighbours_Å": {"Tc–O": 1.77, "Ca–O": 2.46, "Sr–O": 2.53}, "neighbours": {"Sr": "8 O (4 at 2.53 and 4 at 2.59 Å) [SrO₈ triangular dodecahedron]", "Ca": "8 O (4 at 2.46 and 4 at 2.51 Å) [CaO₈ triangular dodecahedron]", "Tc1": "4 O at 1.77 Å [TcO₄ tetrahedron, angles 106 to 117°]", "Tc2": "4 O at 1.77 Å [TcO₄ tetrahedron, angles 105 to 120°]", "O1": "1 Tc at 1.77 Å, 1 Ca at 2.51 Å and 1 Sr at 2.53 Å", "O2": "1 Tc at 1.77 Å, 1 Ca at 2.46 Å and 1 Sr at 2.59 Å"}, "shortest_distances_of_other_pairs_Å": {"Sr–Tc": 3.76, "Ca–Tc": 3.76, "Sr–Ca": 3.96, "Tc–Tc": 3.96}, "lowest_mixture_of_other_formulas": [{"formula": "CaTcO4", "space_group": "I4_1/a", "share_of_atoms": 0.5, "formation_energy_eV_per_atom": -2.259, "structure_is_from": "OQMD"}, {"formula": "SrTcO4", "space_group": "I4_1/a", "share_of_atoms": 0.5, "formation_energy_eV_per_atom": -2.267, "structure_is_from": "OQMD"}], "energy_above_that_mixture_meV_per_atom": 8}, "structure": {"cell": {"a": 5.313, "c": 11.731}, "sites": [["Sr", "2a", 0, 0, 0], ["Ca", "2c", 0, 0.5, 0.25], ["Tc", "2b", 0, 0, 0.5], ["Tc", "2d", 0, 0.5, 0.75], ["O", "8g", 0.1357, 0.2494, 0.4208], ["O", "8g", 0.153, 0.744, 0.8258]], "relaxed_in": "r²SCAN", "before_relaxation": {"source": "a calculated one from the Alexandria database", "space_group": "I-4", "cell": {"a": 5.372, "c": 11.964}, "sites": [["Sr", "2a", 0, 0, 0], ["Ca", "2c", 0, 0.5, 0.25], ["Tc", "2b", 0, 0, 0.5], ["Tc", "2d", 0, 0.5, 0.75], ["O", "8g", 0.1344, 0.2482, 0.4195], ["O", "8g", 0.1503, 0.7458, 0.8261]]}}, "notes_on_the_results": {"notes": ["Through its 8 O, Sr shares edges with 4 Ca, and corners with 8 Tc. Through its 8 O, Ca shares edges with 4 Sr, and corners with 8 Tc. Through its 4 O, each Tc shares corners with 4 Sr and 4 Ca.", "Its opposed Tc moments are equal, as in an antiferromagnet, and it counts as ferrimagnetic only because no symmetry relates their sites.", "The band gap is indirect, from the zone-boundary point k = (0.5, 0, 0.5) to the zone-boundary point k = (0, 0, 1). Both edges of the gap belong to the spin of the positive moments. The least direct gap within one spin lies at the zone-boundary point k = (0, 0, 1). Here k is in the reciprocal axes of the conventional cell.", "Without a U, the gap in r²SCAN of a compound with moments on an open d shell can be several times too narrow."]}, "run_times": {"relaxation_and_ground_state": ["The learned potential PET-MAD, first guess at the structure, which DFT may not use (12 atoms): 11 s on 4 vCPUs (AMD EPYC).", "r²SCAN single point, 4 runs (12 atoms): from 8 s (128 k-points, light settings) to 20 s (128 k-points, spin-polarised, light settings) on 4 vCPUs, summing to 58 s.", "r²SCAN single point, 8 runs (spin-polarised): from 12 s (24 atoms, 64 k-points, light settings) to 89 s (24 atoms, 300 k-points) on 16 vCPUs, summing to 3.9 min.", "r²SCAN relaxation (12 atoms, 245 k-points, spin-polarised, 6 steps): 15 s on 16 vCPUs (AMD EPYC).", "r²SCAN single point with band energies, 2 runs (12 atoms, 600 k-points, spin-polarised): 26 s (bands at 25 k-points) and 32 s (bands at 126 k-points) on 16 vCPUs (Intel Xeon).", "Together these used 86 vCPU-minutes."]}}